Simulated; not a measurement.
{"material": "amorphous SiO₂/largely crystalline HfO₂ with an oxide layer of 50% Dy and 50% La", "family": "dipole layers between amorphous silica and largely crystalline hafnia", "design": {"dopant": "La", "codopant": "Dy", "share": 50}, "added_cations_1e14_per_cm2": {"Dy": 3.63, "La": 3.63}, "method": "Learned potentials made this structure. NEP89 quenched the two films, and PET-MAD relaxed them, and then, with every mass set to 25 u, melted the middle of the stack at 5000 K, held it at 3200 K for 4.5 ps, cooled it to 1400 K in 9 ps and then to 100 K, and relaxed it. r²SCAN in our DFT code at 500 eV (PAW, Γ point, dipole correction) then relaxed it for up to 12 steps, towards 0.12 eV/Å. Atoms tagged 0 stayed where the potentials put them, and those tagged 2 moved as one body. The undoped stacks' and crystalline oxides' values were calculated beforehand in our DFT code, with the same PAW files. A threshold shift is the vacuum step of a blank, which is the same stack with a layer of HfO₂, less this stack's. The learned potential is poor for open 4f shells, so it melted Y in place of Dy, and only the DFT relaxation tells the two apart. There Dy is trivalent, with its 4f electrons held in the core, so their levels are left out of the gap.", "check_against_measurements": "This method missed its check: for six elements, differences between mean shifts were 0.32 V off, where 0.25 was allowed and predicting no change gives 0.44. That supports a large change's direction, and not its size. The other quantities are unchecked. Measured with Dy alone, in other stacks: about −0.25 V from a 1 nm cap, of which an unknown share reached the interface (Van Elshocht et al., Journal of Vacuum Science and Technology B 27, 209, 2009).", "limits": "There is no silicon channel, gate metal or fixed charge, and the layer was put at the interface by hand. The potentials have no explicit long-range electrostatics. PET-MAD's energies favour large dipoles more than r²SCAN's do, so it probably exaggerates differences between layers. The slab's free faces can set its gap. The melt's height is fixed by an assumed volume for each oxide, which the added thickness mostly repeats.", "note": "This is one small glass. Its step scatters from glass to glass by 0.6 to 1.2 V, depending on the layer, so only the mean of many is a prediction. A state's shares are as our DFT code divides it among the atoms, and another division would give other shares.", "caution": "Some of these results are doubtful; see the notes after them.", "zero_of_the_shifts": "The blank only adds HfO₂ to HfO₂, which should shift nothing, yet its vacuum step lies 0.26 ± 0.05 V from that of the stack with no layer, for an unknown cause. So the zero of these shifts is unsure by about that much, and those from the blank were mostly more negative than the measured ones.", "threshold_shift_of_all_cells_V": {"mean": -0.479, "standard_error": 0.073, "cells": 128, "mean_from_the_stack_with_no_layer": -0.215}, "r2SCAN": {"vacuum_step_hafnia_less_silica_eV": -2.763, "slab_gap_eV": 3.587, "highest_filled_state_shares": {"O": 0.94, "Si": 0.03, "Hf": 0.0, "Dy": 0.0, "La": 0.03}, "lowest_empty_state_shares": {"O": 0.46, "Si": 0.0, "Hf": 0.49, "Dy": 0.01, "La": 0.04}, "threshold_shift_V": 1.17, "largest_force_left_eV_per_angstrom": 0.09, "dopants": {"Dy": {"effective_coordination_number": 5.23, "oxygen_bond_angstrom": 2.229, "share_of_its_oxygens_on_Si": 0.29, "share_of_its_oxygens_on_Hf": 0.71}, "La": {"effective_coordination_number": 5.18, "oxygen_bond_angstrom": 2.414, "share_of_its_oxygens_on_Si": 0.56, "share_of_its_oxygens_on_Hf": 0.44}}, "Si_O_Si_bridges": 42, "oxygens_on_one_Si": 12, "O_O_bonds": 0}, "structure_from_the_learned_potentials": {"cell_angstrom": [10.5, 10.5, 29.0], "elements": "O O O Si O Si O Si O O O Si Si O Si O Si O O Si O O O Si Si O O O Si Si O Si O Si O Si O Si O Si O O Si O Si O O O O Si O O O O O O O O O O Si O Si O Si O O O O O Si O O O O O Hf O Hf Hf Hf Hf O O O O Hf O O Hf O O Hf O O Hf O O Hf O O O Hf O O O O Hf O Hf Hf O O O Hf O Hf O Hf O Hf O O Hf O O O O O O O O O O Hf Hf O Hf O Hf O O Hf O O O O Dy La O O O O O La O O Dy Dy Dy O La La O", "tags": "00010110010111000001011011011100011010101001101101001010110000110101000111112111221121212222221222112111212122122211121211122221211211212212211211111111111111111111", "positions_angstrom": [[5.747, 2.725, 7.408], [1.735, 3.892, 5.439], [0.318, 4.396, 7.586], [6.162, 3.142, 8.913], [6.294, 5.914, 7.268], [3.353, 3.39, 10.335], [2.216, 3.911, 9.312], [0.259, 4.372, 5.958], [9.318, 0.576, 5.178], [5.965, 7.689, 11.695], [5.131, 6.697, 5.172], [9.752, 8.546, 11.104], [0.968, 4.865, 8.996], [3.895, 0.542, 13.802], [8.843, 1.992, 5.838], [10.344, 5.91, 5.555], [7.461, 5.685, 8.37], [9.013, 8.357, 5.818], [1.593, 8.544, 7.542], [6.757, 7.972, 10.324], [6.5, 4.325, 5.217], [5.738, 8.887, 9.449], [5.638, 1.944, 12.292], [5.953, 2.95, 5.819], [1.622, 7.911, 9.028], [1.466, 1.466, 15.365], [3.918, 0.04, 8.404], [10.385, 4.874, 10.181], [9.006, 7.345, 13.75], [4.266, 8.966, 8.751], [9.634, 3.344, 5.348], [9.035, 6.769, 6.02], [1.346, 0.962, 8.21], [5.053, 1.707, 13.761], [3.045, 1.869, 10.768], [6.416, 5.857, 5.639], [0.336, 8.285, 9.947], [2.049, 9.017, 6.059], [6.682, 1.95, 9.87], [10.226, 0.905, 8.241], [7.102, 6.52, 9.692], [4.352, 7.884, 7.511], [3.193, 3.701, 6.167], [1.628, 6.336, 8.819], [6.103, 7.275, 13.246], [0.735, 9.336, 5.202], [3.026, 8.436, 9.691], [4.909, 6.323, 13.778], [9.304, 1.963, 7.407], [7.008, 2.142, 11.453], [8.743, 6.346, 7.592], [9.842, 10.011, 7.514], [9.847, 6.209, 14.56], [4.4, 3.028, 5.254], [8.22, 8.668, 10.554], [3.531, 5.275, 6.648], [4.837, 3.736, 9.668], [3.098, 4.197, 11.734], [7.236, 1.981, 5.503], [2.794, 10.474, 6.167], [9.833, 9.723, 5.914], [7.792, 6.409, 5.064], [9.565, 0.898, 11.364], [8.007, 0.9, 11.838], [3.943, 6.858, 6.275], [9.728, 0.995, 9.763], [7.516, 4.09, 8.687], [10.177, 9.951, 11.819], [2.828, 7.73, 5.461], [3.059, 2.506, 7.29], [2.815, 0.906, 7.519], [7.705, 3.531, 11.821], [4.074, 10.49, 18.53], [3.776, 2.63, 18.11], [4.139, 2.968, 14.313], [3.935, 5.222, 18.166], [0.539, 5.669, 23.505], [2.21, 0.272, 20.09], [0.598, 5.088, 15.541], [9.291, 4.105, 18.356], [2.29, 8.333, 22.401], [7.538, 5.67, 23.505], [9.393, 2.922, 20.233], [0.628, 8.038, 18.25], [7.539, 6.922, 21.922], [7.741, 2.732, 18.2], [9.288, 8.333, 22.404], [2.215, 5.514, 20.043], [7.536, 4.198, 22.118], [5.785, 3.082, 22.408], [0.537, 9.448, 22.118], [9.286, 4.522, 23.933], [7.539, 0.417, 23.511], [7.536, 1.671, 21.93], [7.588, 6.579, 13.417], [0.538, 0.416, 23.512], [5.792, 9.77, 23.933], [2.288, 4.52, 23.935], [2.294, 4.133, 18.607], [2.312, 2.837, 20.256], [7.541, 9.451, 22.114], [5.721, 8.036, 20.267], [7.606, 6.67, 19.712], [7.467, 8.068, 18.214], [5.783, 1.714, 23.884], [8.952, 0.277, 16.53], [2.286, 6.962, 23.873], [0.538, 6.762, 19.794], [5.788, 6.965, 23.875], [4.037, 5.669, 23.504], [5.72, 9.134, 18.493], [4.034, 4.196, 22.115], [9.286, 9.768, 23.936], [9.289, 1.712, 23.884], [0.545, 1.393, 19.843], [9.413, 5.544, 19.83], [2.277, 9.292, 18.52], [2.285, 1.71, 23.886], [10.479, 1.575, 16.561], [5.785, 4.524, 23.93], [3.906, 1.506, 19.826], [5.73, 2.641, 20.186], [5.61, 9.527, 16.543], [2.286, 3.079, 22.41], [0.538, 6.921, 21.92], [4.038, 6.922, 21.92], [2.29, 9.767, 23.931], [7.665, 5.312, 18.075], [9.29, 6.963, 23.877], [9.299, 8.026, 20.242], [2.328, 8.046, 20.242], [0.538, 1.669, 21.928], [9.826, 3.548, 16.289], [6.128, 1.375, 14.906], [9.286, 3.081, 22.409], [4.059, 6.592, 19.809], [4.035, 1.67, 21.928], [5.791, 8.333, 22.401], [1.137, 4.082, 13.924], [4.04, 0.417, 23.511], [4.042, 9.449, 22.117], [5.843, 5.548, 19.943], [7.683, 1.634, 19.859], [0.538, 4.196, 22.118], [2.662, 9.366, 16.484], [2.404, 5.964, 15.439], [5.942, 8.554, 14.199], [3.342, 4.853, 13.699], [9.664, 4.477, 12.181], [4.008, 7.879, 18.228], [0.744, 0.21, 18.018], [0.698, 5.223, 17.805], [9.304, 0.374, 19.81], [6.603, 0.16, 19.273], [3.674, 0.905, 16.182], [0.621, 2.698, 18.269], [9.782, 7.376, 12.263], [7.264, 10.044, 15.175], [5.84, 4.052, 18.386], [9.332, 9.326, 18.276], [10.352, 2.094, 12.096], [2.081, 1.839, 12.791], [4.066, 7.762, 15.727], [8.852, 8.729, 14.465]]}, "structure_after_r2SCAN": {"cell_angstrom": [10.5, 10.5, 29.0], "elements": "O O O Si O Si O Si O O O Si Si O Si O Si O O Si O O O Si Si O O O Si Si O Si O Si O Si O Si O Si O O Si O Si O O O O Si O O O O O O O O O O Si O Si O Si O O O O O Si O O O O O Hf O Hf Hf Hf Hf O O O O Hf O O Hf O O Hf O O Hf O O Hf O O O Hf O O O O Hf O Hf Hf O O O Hf O Hf O Hf O Hf O O Hf O O O O O O O O O O Hf Hf O Hf O Hf O O Hf O O O O Dy La O O O O O La O O Dy Dy Dy O La La O", "tags": "00010110010111000001011011011100011010101001101101001010110000110101000111112111221121212222221222112111212122122211121211122221211211212212211211111111111111111111", "positions_angstrom": [[5.747, 2.725, 7.408], [1.735, 3.892, 5.439], [0.318, 4.396, 7.586], [6.19, 3.13, 8.902], [6.294, 5.914, 7.268], [3.408, 3.397, 10.323], [2.242, 3.899, 9.328], [0.259, 4.372, 5.958], [9.318, 0.576, 5.178], [6.119, 7.738, 11.747], [5.131, 6.697, 5.172], [9.822, 8.561, 11.072], [1.009, 4.864, 8.975], [4.132, 0.646, 13.83], [8.843, 1.992, 5.838], [10.344, 5.91, 5.555], [7.461, 5.685, 8.37], [9.013, 8.357, 5.818], [1.593, 8.544, 7.542], [6.818, 7.992, 10.314], [6.5, 4.325, 5.217], [5.763, 8.883, 9.459], [5.772, 2.059, 12.256], [5.953, 2.95, 5.819], [1.671, 7.897, 9.01], [1.81, 1.6, 15.438], [3.918, 0.04, 8.404], [10.44, 4.902, 10.172], [9.235, 7.41, 13.759], [4.292, 8.969, 8.746], [9.634, 3.344, 5.348], [9.035, 6.769, 6.02], [1.346, 0.962, 8.21], [5.278, 1.814, 13.745], [3.133, 1.873, 10.765], [6.416, 5.857, 5.639], [0.389, 8.278, 9.919], [2.049, 9.017, 6.059], [6.749, 1.942, 9.846], [10.226, 0.905, 8.241], [7.109, 6.528, 9.692], [4.352, 7.884, 7.511], [3.193, 3.701, 6.167], [1.693, 6.322, 8.801], [6.332, 7.357, 13.292], [0.735, 9.336, 5.202], [3.062, 8.425, 9.695], [5.149, 6.396, 13.843], [9.304, 1.963, 7.407], [7.141, 2.182, 11.404], [8.743, 6.346, 7.592], [9.842, 10.011, 7.514], [10.106, 6.305, 14.579], [4.4, 3.028, 5.254], [8.291, 8.674, 10.529], [3.531, 5.275, 6.648], [4.881, 3.742, 9.658], [3.203, 4.193, 11.74], [7.236, 1.981, 5.503], [2.794, 10.474, 6.167], [9.833, 9.723, 5.914], [7.792, 6.409, 5.064], [9.677, 0.925, 11.376], [8.12, 0.948, 11.864], [3.943, 6.858, 6.275], [9.764, 1.034, 9.773], [7.516, 4.09, 8.687], [10.253, 9.959, 11.793], [2.828, 7.73, 5.461], [3.059, 2.506, 7.29], [2.815, 0.906, 7.519], [7.864, 3.565, 11.738], [4.504, 10.643, 18.6], [4.183, 2.791, 18.138], [4.391, 3.078, 14.337], [4.363, 5.392, 18.208], [0.973, 5.824, 23.546], [2.629, 0.447, 20.132], [0.885, 5.201, 15.542], [9.701, 4.264, 18.422], [2.724, 8.489, 22.441], [7.971, 5.825, 23.546], [9.818, 3.077, 20.28], [1.039, 8.207, 18.309], [7.973, 7.077, 21.962], [8.158, 2.884, 18.253], [9.722, 8.488, 22.444], [2.636, 5.673, 20.077], [7.97, 4.353, 22.158], [6.219, 3.238, 22.448], [0.971, 9.604, 22.158], [9.72, 4.677, 23.973], [7.973, 0.573, 23.552], [7.97, 1.827, 21.97], [7.802, 6.643, 13.487], [0.972, 0.572, 23.552], [6.226, 9.926, 23.973], [2.722, 4.675, 23.975], [2.702, 4.311, 18.626], [2.74, 3.017, 20.292], [7.974, 9.606, 22.154], [6.144, 8.196, 20.306], [8.024, 6.836, 19.757], [7.883, 8.208, 18.255], [6.217, 1.869, 23.924], [9.315, 0.396, 16.548], [2.72, 7.117, 23.913], [0.95, 6.914, 19.831], [6.222, 7.12, 23.916], [4.47, 5.825, 23.544], [6.137, 9.285, 18.509], [4.468, 4.352, 22.156], [9.72, 9.924, 23.976], [9.723, 1.867, 23.924], [0.966, 1.561, 19.878], [9.827, 5.704, 19.897], [2.687, 9.456, 18.578], [2.719, 1.865, 23.926], [10.836, 1.71, 16.621], [6.219, 4.679, 23.97], [4.322, 1.683, 19.856], [6.154, 2.796, 20.227], [5.994, 9.676, 16.576], [2.72, 3.235, 22.45], [0.971, 7.076, 21.96], [4.472, 7.078, 21.96], [2.724, 9.923, 23.971], [8.08, 5.473, 18.139], [9.724, 7.118, 23.918], [9.721, 8.188, 20.286], [2.755, 8.206, 20.292], [0.972, 1.825, 21.968], [10.177, 3.685, 16.363], [6.394, 1.474, 14.853], [9.72, 3.237, 22.449], [4.48, 6.75, 19.852], [4.469, 1.826, 21.968], [6.224, 8.489, 22.441], [1.374, 4.18, 13.952], [4.474, 0.572, 23.551], [4.476, 9.605, 22.157], [6.261, 5.7, 20.002], [8.105, 1.775, 19.899], [0.972, 4.352, 22.158], [3.044, 9.504, 16.553], [2.706, 6.039, 15.46], [6.206, 8.643, 14.248], [3.578, 4.93, 13.665], [9.803, 4.508, 12.18], [4.419, 8.036, 18.278], [1.144, 0.37, 18.066], [1.078, 5.388, 17.872], [9.732, 0.535, 19.841], [7.061, 0.296, 19.286], [4.061, 1.044, 16.219], [1.042, 2.862, 18.306], [9.922, 7.403, 12.241], [7.585, 10.166, 15.164], [6.264, 4.211, 18.442], [9.73, 9.485, 18.304], [10.498, 2.093, 12.128], [2.267, 1.885, 12.814], [4.368, 7.844, 15.775], [9.126, 8.817, 14.441]]}, "notes_on_the_results": {"known_limit": "Where our DFT code holds a lanthanide's 4f shell in the core, it uses pslibrary's PAW files with an added f projector. That projector was set by agreement with VASP, so a repeat in VASP isn't wholly independent. "}, "run_times": ["melt and quench of 2 cells with the learned potential PET-MAD, 64 runs (164 atoms): 2,774 to 5,912 s each on 4 vCPUs (AMD EPYC, Intel Xeon).", "r²SCAN relaxation in our DFT code, 128 runs (164 atoms): 111 to 2,070 s each on 16 vCPUs (AMD EPYC, Intel Xeon).", "HSE06 single point in our DFT code, 4 runs (164 atoms): 469 to 1,177 s each on 16 vCPUs (AMD EPYC, Intel Xeon)."]}